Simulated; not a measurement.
{"formula": "MgGa2S4", "space_group": "I-42m", "property": "band gap", "method": {"name": "HSE06, without phonons or spin–orbit coupling, but for the values that name the coupling", "program": "dft", "known_error": "In our tests on 150 semiconductors to which it gave 1 to 4 eV, HSE06 missed the measured gap by 0.3 eV on average, and was up to about 1 eV too narrow in ionic ones."}, "notes": ["HSE06's band edges were sought on its k-mesh, at points where the ground state's bands lie at or near their edges, and where its own levels pointed to a narrower gap. So a place that symmetry doesn't fix is usually taken from those bands, and is only rough.", "Coordinates of k are in the reciprocal axes of the conventional cell."], "structure": {"cell": {"a": 5.195, "c": 11.398}, "sites": [["Mg", "2a", 0, 0, 0], ["Ga", "4d", 0, 0.5, 0.25], ["S", "8i", 0.2357, 0.2357, 0.3702]], "relaxed_in": "r²SCAN", "starting_structure": "a calculated one from the Alexandria database"}, "values": {"band_gap_eV": 3.22, "gap_type": "indirect, but nearly direct", "valence_top_at": "near k = (0.29, 0.29, 0)", "conduction_bottom_at": "Γ", "least_direct_gap_eV": 3.24, "least_direct_gap_at": "Γ", "band_gap_with_spin_orbit_eV": 3.22}, "ground_state": {"method": "r²SCAN", "program": "dft", "energy_above_hull_meV_per_atom": 23, "band_gap_eV": 2.58, "magnetic_order": "none"}, "notes_on_the_results": {"notes": ["Spin–orbit coupling doesn't change the gap in r²SCAN on this structure, and so is taken not to change HSE06's.", "The remaining notes are on the crystal's structure and ground state.", "The crystal lies 23 meV per atom above another structure of this formula, one from the Materials Project in space group C2/c."]}, "run_times": {"this_property": ["HSE06 single point with band energies (7 atoms, 75 k-points, bands at 4 k-points): 10 s on 16 vCPUs (AMD EPYC).", "r²SCAN+SOC single point with band energies (7 atoms, 75 k-points, with a search for the band edges over many further k-points): 14 s on 16 vCPUs (AMD EPYC).", "Together these used 6.4 vCPU-minutes.", "Of these, the runs added for a study of the band edges with spin–orbit coupling (methods run: r²SCAN+SOC) used 3.7 vCPU-minutes.", "A calculation may also rest on runs that weren't added for it."]}}